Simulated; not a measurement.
{"formula": "K3IO5", "space_group": "P4/nmm", "property": "phonon spectrum", "method": {"name": "harmonic phonons by finite displacements in r²SCAN", "program": "Our DFT code for the forces and phonopy 4.13 for the interpolation, with our own scripts for the force constants and sums", "known_error": "In our tests of r²SCAN, 11 of 136 crystals with a measured structure had an imaginary mode, and in 7 crystals whose lowest mode was at 20i to 73i cm⁻¹, VASP's lay within 9 cm⁻¹ of it."}, "notes": ["The force constants are from frozen waves at 6 distinct wavevectors, on a superlattice that is at least 12 Å across.", "The LO–TO splitting is from Born charges and ε∞ found by perturbation theory in our DFT code with r²SCAN.", "The optical frequencies at Γ are without the shift of the longitudinal modes.", "The zone's boundary is listed only where a wave doubles the cell.", "The dispersion's lines are in the reciprocal axes of the conventional cell, and run from Γ up to the wave that doubles the primitive cell. A point with * is interpolated, which is least sure for the lowest branches, and can make a real mode imaginary. At ζ = 0 the longitudinal modes have their shift for that direction.", "A negative frequency is an imaginary one.", "The values leave out spin–orbit coupling.", "The remaining notes are on the crystal's structure and ground state.", "The gap in r²SCAN is typically 20 to 30% too narrow, by our tests."], "caution": "Some of these results are doubtful; see the notes after them.", "values": {"has_imaginary_modes": true, "most_imaginary_frequency_cm-1": -71, "most_imaginary_at": "Γ", "highest_frequency_cm-1": 845, "optical_frequencies_at_gamma_cm-1": [-71, 44, 44, 52, 56, 56, 60, 64, 64, 77, 77, 78, 87, 87, 98, 101, 105, 136, 136, 137, 144, 149, 149, 150, 168, 168, 168, 183, 183, 302, 302, 319, 319, 340, 369, 412, 412, 419, 419, 476, 485, 656, 666, 708, 708, 717, 717, 734, 735, 810, 816], "highest_longitudinal_frequency_at_gamma_cm-1": 845, "frequencies_at_zone_boundary_cm-1": {"R": [-70, -70, -2, -2, 64, 64, 67, 67, 74, 74, 82, 82, 86, 86, 96, 96, 110, 110, 115, 115, 133, 133, 143, 143, 145, 145, 162, 162, 172, 172, 181, 181, 309, 309, 322, 322, 347, 347, 413, 413, 436, 436, 478, 478, 667, 667, 708, 708, 727, 727, 742, 742, 817, 817], "A": [-54, -54, -46, -46, 40, 40, 58, 58, 70, 70, 80, 80, 95, 95, 103, 103, 113, 113, 119, 119, 129, 129, 150, 150, 151, 151, 173, 173, 173, 173, 174, 174, 308, 308, 321, 321, 344, 344, 430, 430, 436, 436, 473, 473, 692, 692, 713, 713, 726, 726, 732, 732, 812, 812], "X": [-53, -53, 30, 30, 49, 49, 56, 56, 83, 83, 85, 85, 88, 88, 91, 91, 108, 108, 110, 110, 133, 133, 139, 139, 143, 143, 159, 159, 171, 171, 185, 185, 310, 310, 313, 313, 354, 354, 413, 413, 438, 438, 479, 479, 667, 667, 708, 708, 731, 731, 749, 749, 811, 811], "Z": [-50, -46, -46, 14, 39, 39, 40, 40, 66, 67, 72, 79, 79, 85, 85, 89, 89, 99, 104, 111, 134, 136, 136, 149, 149, 153, 168, 168, 174, 180, 183, 183, 305, 305, 316, 316, 364, 377, 415, 415, 416, 416, 478, 483, 656, 665, 709, 709, 715, 715, 734, 738, 810, 845], "M": [-47, -47, -23, -23, 58, 58, 70, 70, 71, 71, 72, 72, 92, 92, 96, 96, 104, 104, 107, 107, 133, 133, 145, 145, 150, 150, 172, 172, 174, 174, 176, 176, 303, 303, 328, 328, 346, 346, 420, 420, 445, 445, 473, 473, 695, 695, 710, 710, 730, 730, 732, 732, 809, 809]}, "dispersion_cm-1": {"(ζ, 0, 0)": {"ζ = 0": [-71, 0, 0, 0, 44, 44, 52, 56, 60, 61, 64, 64, 77, 78, 87, 87, 91, 98, 101, 105, 136, 136, 137, 144, 149, 149, 155, 168, 168, 183, 183, 200, 302, 303, 319, 319, 340, 369, 412, 419, 419, 443, 476, 485, 656, 666, 708, 717, 717, 734, 735, 761, 810, 816], "ζ = 1/4*": [-65, -33, 22, 42, 46, 47, 52, 56, 66, 75, 76, 80, 82, 82, 88, 91, 94, 100, 105, 105, 133, 134, 138, 144, 150, 150, 156, 159, 166, 180, 186, 194, 304, 307, 316, 318, 344, 365, 412, 417, 426, 443, 476, 483, 660, 667, 707, 714, 723, 733, 738, 758, 809, 814], "ζ = 1/2": [-53, -53, 30, 30, 49, 49, 56, 56, 83, 83, 85, 85, 88, 88, 91, 91, 108, 108, 110, 110, 133, 133, 139, 139, 143, 143, 159, 159, 171, 171, 185, 185, 310, 310, 313, 313, 354, 354, 413, 413, 438, 438, 479, 479, 667, 667, 708, 708, 731, 731, 749, 749, 811, 811]}, "(ζ, ζ, 0)": {"ζ = 0": [-71, 0, 0, 0, 44, 44, 52, 56, 60, 61, 64, 64, 77, 78, 87, 87, 91, 98, 101, 105, 136, 136, 137, 144, 149, 149, 155, 168, 168, 183, 183, 200, 302, 303, 319, 319, 340, 369, 412, 419, 419, 443, 476, 485, 656, 666, 708, 717, 717, 734, 735, 761, 810, 816], "ζ = 1/4*": [-62, -26, 20, 24, 41, 44, 54, 59, 71, 77, 77, 77, 81, 93, 95, 95, 102, 105, 107, 109, 130, 133, 142, 146, 147, 148, 155, 168, 174, 174, 179, 184, 302, 310, 313, 323, 344, 361, 417, 419, 430, 444, 473, 481, 667, 676, 709, 718, 723, 733, 737, 750, 809, 812], "ζ = 1/2": [-47, -47, -23, -23, 58, 58, 70, 70, 71, 71, 72, 72, 92, 92, 96, 96, 104, 104, 107, 107, 133, 133, 145, 145, 150, 150, 172, 172, 174, 174, 176, 176, 303, 303, 328, 328, 346, 346, 420, 420, 445, 445, 473, 473, 695, 695, 710, 710, 730, 730, 732, 732, 809, 809]}, "(0, 0, ζ)": {"ζ = 0": [-71, 0, 0, 0, 44, 44, 52, 56, 56, 60, 64, 64, 77, 77, 87, 87, 98, 101, 105, 109, 136, 136, 137, 149, 149, 149, 149, 168, 168, 183, 183, 202, 302, 302, 319, 319, 369, 373, 412, 412, 419, 419, 476, 485, 656, 666, 708, 708, 717, 717, 734, 739, 810, 845], "ζ = 1/4*": [-64, -28, -28, 22, 22, 35, 42, 55, 55, 63, 75, 75, 81, 81, 87, 87, 94, 99, 104, 110, 135, 136, 136, 147, 149, 149, 161, 168, 168, 183, 183, 195, 304, 304, 318, 318, 366, 376, 413, 413, 418, 418, 477, 484, 656, 666, 709, 709, 716, 716, 734, 739, 810, 845], "ζ = 1/2": [-50, -46, -46, 14, 39, 39, 40, 40, 66, 67, 72, 79, 79, 85, 85, 89, 89, 99, 104, 111, 134, 136, 136, 149, 149, 153, 168, 168, 174, 180, 183, 183, 305, 305, 316, 316, 364, 377, 415, 415, 416, 416, 478, 483, 656, 665, 709, 709, 715, 715, 734, 738, 810, 845]}}, "density_of_states": {"bin_width_cm-1": 50, "percent_of_modes": [5, 20, 18, 12, 0, 0, 9, 2, 7, 4, 0, 0, 0, 4, 11, 0, 4], "percent_imaginary": 5.3}, "mean_frequency_cm-1": null, "zero_point_energy_meV_per_atom": null, "vibrational_entropy_J_per_K_mol_atoms": null, "isochoric_heat_capacity_J_per_K_mol_atoms": null}, "structure": {"origin_choice": 2, "cell": {"a": 6.233, "c": 8.121}, "sites": [["K", "2a", 0.75, 0.25, 0], ["K", "2b", 0.75, 0.25, 0.5], ["K", "2c", 0.25, 0.25, 0.2101], ["I", "2c", 0.25, 0.25, 0.7413], ["O", "2c", 0.25, 0.25, 0.5196], ["O", "8j", 0.0444, 0.0444, 0.7874]], "relaxed_in": "r²SCAN", "starting_structure": "a calculated one from the Materials Project"}, "ground_state": {"method": "r²SCAN", "program": "our DFT code", "energy_above_hull_meV_per_atom": 18, "magnetic_order": "none"}, "notes_on_the_results": {"notes": ["There are imaginary modes at 6 of the 6 wavevectors that were calculated. The lowest calculated mode is 71i cm⁻¹ at Γ. It has 100% of its kinetic energy on O, and moves the atoms mostly along c. O moves furthest. So the crystal would distort at 0 K, unless zero-point motion prevents it. Heat can make such a structure stable, which harmonic phonons can't show.", "The sums over the modes don't count as values, since they need every mode to be real. With every imaginary mode, which is 5.3% of all, taken as a real one of the same size, the sums over the zone give a mean frequency of 283 cm⁻¹, a zero-point energy of 52.7 meV per atom, and at 298 K an entropy of 30.5 and a heat capacity of 20.4 J/(K·mol of atoms). The lowest gap in the spectrum runs from 119 to 129 cm⁻¹.", "The remaining notes are on the crystal's structure and ground state.", "The crystal's relaxation began in space group P4/ncc with 36 atoms in the primitive cell, and ended within 0.03 Å of the higher symmetry of space group P4/nmm.", "The crystal lies 18 meV per atom above another structure of this formula, one built by analogy in space group P3_121."]}, "run_times": {"this_property": ["Our DFT code, r²SCAN single point (18 atoms, 128 k-points): 25 s on 4 vCPUs (AMD EPYC).", "Our DFT code, r²SCAN single point, 46 runs: from 14 s (18 atoms, 128 k-points) to 57 s (36 atoms, 64 k-points) on 16 vCPUs, summing to 23 min.", "Our DFT code, r²SCAN DFPT permittivity and Born charges with their ground state (18 atoms, 54 k-points, further k-points of its own for the field's response): 27 s on 16 vCPUs (AMD EPYC).", "phonopy, phonon spectrum and thermal properties from given force constants (18 atoms): 4 s on 4 vCPUs (AMD EPYC).", "phonopy, phonon density of states from given force constants (18 atoms): 2 s on 4 vCPUs (AMD EPYC).", "phonopy, phonon dispersion from given force constants (18 atoms): 2 s on 4 vCPUs (AMD EPYC).", "Together these used 6.3 vCPU-hours."]}}